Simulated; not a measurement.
{"formula": "Sr2PtRuO6", "space_group": "C2/m", "property": "orbital make-up of the electronic states", "method": {"name": "r²SCAN, with Löwdin's projections of the states", "program": "our DFT code", "known_error": "In our tests on 61 crystals, our DFT code and VASP agreed within 0.05 eV on a centre and 1 point on a share nine times in ten, but another choice of orbitals often changes a share by 10 to 60% of itself, and typically moves a centre by 0.1 eV, or by 0.3 for an early metal's d and 0.7 for a metal's p."}, "notes": ["Our DFT code projects the states on free atoms' orbitals, made orthogonal by Löwdin's method, and our own script averages over energy, so counts and shares are approximate.", "A shell's centre is the mean energy of the middle 80% of its filled states, over all its element's atoms, and its marks are the means around their 10% and 90% points. Its count includes its share of the bonds, so a formally empty shell has one too.", "What a shell has below the lowest energy that is counted, as in the 2s bands of N, O and F, is left out, so its count can be short.", "Energies are from the Fermi level, and states are counted down to −12 eV. A shell may have gaps between its marks, so its centre is a mean and needn't be a level. Weight in a distant band can pull a mark far out, and the centre too.", "Densities of states are of both spins, and are converged to about 5%, except beside narrow peaks and in dips. Those at the Fermi level are averaged over about 0.1 eV, so beside a steep edge they take in its tail.", "The rest of the states lies in shells that aren't named, such as most elements' outer s, or in no orbital, as between the atoms. Most metals' empty p shells aren't projected on, so their neighbours' counts and shares take in part of that weight.", "The empty d shell of Sr is projected on for the shares, and not for the counts.", "The d shell of Sr is wide enough to take in part of the neighbours' states, so its weight at the Fermi level can be too high.", "These states are calculated without spin–orbit coupling, which would split Pt 5d.", "The remaining notes are on the crystal's structure and ground state.", "Without a U, r²SCAN can turn an insulating oxide or halide with moments into a metal.", "The magnetic orders were compared without spin–orbit coupling, which is strong on Ru, and can change which is lowest.", "r²SCAN can give a metal moments that are too large, or that the real one lacks, and can choose the wrong order."], "caution": "The crystal's structure or ground state is in some doubt; see the notes after the results.", "structure": {"cell": {"a": 10.792, "b": 5.365, "c": 4.941, "beta": 108.81}, "sites": [["Sr", "4i", 0.2308, 0, 0.7129], ["Pt", "2a", 0, 0, 0], ["Ru", "2d", 0, 0.5, 0.5], ["O", "4i", 0.3267, 0, 0.2339], ["O", "8j", 0.0708, 0.2475, 0.2984]], "relaxed_in": "r²SCAN", "starting_structure": "a calculated one from the Alexandria database"}, "values": {"filled_shells": {"Pt 5d": {"electrons_per_atom": 7.9, "centre_eV": -3.14, "lower_mark_eV": -6.6, "upper_mark_eV": -0.6}, "Ru 4d": {"electrons_per_atom": 5.6, "centre_eV": -4.15, "lower_mark_eV": -6.7, "upper_mark_eV": -0.5}, "O 2p": {"electrons_per_atom": 5.0, "centre_eV": -3.2, "lower_mark_eV": -6.2, "upper_mark_eV": -0.9}}, "states_at_the_fermi_level_per_eV_per_atom": 0.083, "mean_states_per_eV_per_atom_in_ranges_from_the_fermi_level": {"−1.5 to 0 eV": 0.63, "−0.3 to 0 eV": 0.36, "0 to 0.3 eV": 0.052, "0 to 1.5 eV": 0.22}, "shares_at_the_fermi_level_percent": {"O 2p": 50, "Pt 5d": 23, "Ru 4d": 22, "Sr 4d": 2, "the rest": 3}, "states_at_the_fermi_level_per_eV_per_atom_of_its_element": {"Sr 4d": 0.009, "Pt 5d": 0.19, "Ru 4d": 0.19, "O 2p": 0.069}}, "ground_state": {"method": "r²SCAN", "program": "our DFT code", "energy_above_hull_meV_per_atom": 57, "magnetic_order": "ferrimagnetic", "kind_of_order_is_decided_in_this_method": false}, "notes_on_the_results": {"notes": ["Within 1.5 eV of the Fermi level the density of states, per eV and atom and averaged over about 0.1 eV, is highest (0.96) at −0.50 eV. It stays above half of that from −0.93 to −0.18 eV. Within 1.5 eV of the Fermi level it is lowest (0.048) at +0.15 eV.", "The remaining notes are on the crystal's structure and ground state.", "The magnetic order is undecided, since the lowest states are too close to rank with confidence."]}, "run_times": {"this_property": ["Our DFT code, r²SCAN single point with density of states, 2 runs (10 atoms, 8×8×8 k-mesh, 14×14×14 k-mesh for the density of states, spin-polarised): 86 to 87 s each on 16 vCPUs (AMD EPYC).", "Of these, the runs added for the analysis of the shells (methods run: r²SCAN) used 23 vCPU-minutes.", "Of these, the runs added for the analysis of the Fermi level (methods run: r²SCAN) used 23 vCPU-minutes.", "A calculation may also rest on runs that weren't added for it."]}}